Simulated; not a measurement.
{"formula": "NaSc2PaO6", "space_group": "R3", "property": "spin–orbit splittings at the band edges", "method": {"name": "r²SCAN with spin–orbit coupling", "program": "dft", "known_error": "In our tests on 11 semiconductors with no atom heavier than tellurium, r²SCAN's split-off energies were typically 5% under the measured ones (in Carrier and Wei, arXiv:cond-mat/0403409), while its gaps are usually too narrow, and its spin splittings have had only one test against measurement (Sakano et al., arXiv:1205.3005)."}, "notes": ["The bands, and so the gap, were made self-consistent with spin–orbit coupling, with no atom moved.", "Coordinates of k are in the reciprocal axes of the conventional cell.", "The remaining notes are on the crystal's structure and ground state.", "Few compounds of Pa have been made, so a missing competing phase is likelier than usual.", "Where empty 5f levels set the gap, that in r²SCAN can be far narrower than a hybrid functional's, and we haven't tested it against measurement.", "With spin–orbit coupling a gap in r²SCAN is usually too narrow, so it needn't be nearer the real one than the gap without."], "values": {"r²SCAN_gap_without_the_coupling_eV": 3.72, "r²SCAN_gap_with_the_coupling_eV": 3.49, "valence_top_at": "near k = (0.23, 0.33, 1.08)", "conduction_bottom_at": "near k = (0.25, 0.17, 0.58)", "valence_spin_splitting_meV": 170, "conduction_spin_splitting_meV": 46}, "structure": {"cell": {"a": 5.597, "c": 14.454}, "sites": [["Na", "3a", 0, 0, 0], ["Sc", "3a", 0, 0, 0.222], ["Sc", "3a", 0, 0, 0.7277], ["Pa", "3a", 0, 0, 0.514], ["O", "9b", 0.0395, 0.3428, 0.7958], ["O", "9b", 0.0887, 0.7262, 0.2867]], "relaxed_in": "r²SCAN", "starting_structure": "a calculated one from the Alexandria database"}, "ground_state": {"method": "r²SCAN", "program": "dft", "energy_above_hull_meV_per_atom": 89, "magnetic_order": "none"}, "notes_on_the_results": {"notes": ["Without the coupling, neither edge is a threefold level that lies clear of the other bands, so no split-off energy is given.", "Spins at the valence edge: the band's two branches lie 172 meV apart. The edge is a valley away from the k-points at which time reversal makes them meet, so it has no linear coefficient. Of such points the band comes nearest to the edge at the zone-boundary point k = (0.5, 0, 0.5), 69 meV lower, near which its branches part by 2αk, with α of 0.39 eV Å roughly along [1 −1 0], 0.11 roughly along [3 3 −1], and next to nothing at right angles to both.", "Spins at the conduction edge: the band's two branches lie 46 meV apart. The edge is a valley away from the k-points at which time reversal makes them meet, so it has no linear coefficient. Of such points the band comes nearest to the edge at the zone-boundary point k = (0.5, 0, 0.5), 23 meV higher, near which its branches part by 2αk, with α of 0.11 eV Å roughly across [1 1 0] and under 0.05 along it."]}, "run_times": {"this_property": ["r²SCAN+SOC single point with band energies (10 atoms, 4×4×4 k-mesh, with a search for the band edges over many further k-points): 29 s on 16 vCPUs (Intel Xeon)."]}}